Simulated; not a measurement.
{"fragment": "SiH2Br", "formula": "SiH2Br", "face": "TaSi₂(10-12)", "about": "Part of a network of reactions for the thermal atomic layer deposition of TaSi2 on itself. The slab was cut from the crystal at rev-vdW-DF2's lattice (a = 4.800, c = 6.586 Å), and is 7.6 Å thick, with its lowest 52% of atoms held and Si outermost. In rev-vdW-DF2 it had the lowest surface energy of 24 endings of 6 low-index faces that aren't polar, each in its smallest cell, at chemical potentials midway between those of the film's equilibria with its two neighbouring solids. In rev-vdW-DF2's tests of this slab with Cl, CO and an adatom, a finer k-mesh than the energies' moved an energy of adsorption by up to 0.009 eV (0.6%), a wider cell (where the site was the same) by 0.01 eV (0.7%), and more held layers by 0.06 eV (3.8%), where the percentages are of those energies' mean size.", "method": "Plane-wave PAW DFT. rev-vdW-DF2 made the structures and vibrations, from starts that learned potentials proposed, and r²SCAN+rVV10, optB88-vdW and RPBE are single points on those structures. optB88-vdW is close kin to rev-vdW-DF2, so their agreement shows little, and RPBE has no dispersion, so it binds large fragments too weakly. A star marks what is adsorbed. Each fragment is alone in its cell on a clean face, where a film that grows is crowded and rough. Energies are electronic, with no zero-point energy unless they say so. The slab is Ta27Si60, with its lowest 45 atoms held, in a cell of 1.53 nm² by 25 Å, with a dipole correction. Its k-mesh is 2×2 shifted for structures and 3×3 shifted for energies, which are extrapolated from a Gaussian smearing of 0.2 eV. Each energy had a search for lower electronic states. rev-vdW-DF2's also tested for a magnet, and the other methods have spin only where it found one. Free molecules and solids were relaxed in rev-vdW-DF2 too, in cells and meshes of their own, and each method has one cutoff for them and the slab. Atoms count as bonded within 1.22 times the sum of their covalent radii plus 0.1 Å, and hollows of different stacking aren't told apart. Wavenumbers are with the slab held still, so by the reduced mass the stretch of a bond to one of its atoms is too low, by up to about half where that atom is much the lighter.", "search": "The learned potential PET-MAD relaxed 40 starts, which were made by docking it at random sites. It then tried 16 changes to the lowest. Another learned potential relaxed 96 more starts. DFT relaxed 5 of the proposed structures.", "known_errors": ["Against 9 binding energies of H, O and small molecules on Ru, Rh and Ir, derived from measurements, the mean absolute error was 0.33 eV (29% of the mean size) in rev-vdW-DF2, 0.49 (43%) in r²SCAN+rVV10, 0.33 (29%) in optB88-vdW and 0.29 (25%) in RPBE. In rev-vdW-DF2, all of them were too strong. RPBE's error is mostly that of NH₃ and two alkanes, which it binds too weakly or not at all. In rev-vdW-DF2, 7 differences between them of over 0.2 eV (0.61 on average) were 25% off, and 100% had the right sign. So rev-vdW-DF2 missed our pass mark (0.2 eV and 25%, with differences under 50% off and 85% right in sign). Trends between faces are barely tested. No measured case had a halogen, a precursor or a large ligand, or was on Mo or a compound.", "A random 75 early fragments were searched again, about three times as hard and from another seed. In rev-vdW-DF2 that found a state over 0.1 eV lower (3% of a mean formation energy) in 6 of them, by at most 0.8 eV. The larger ones among them had had about 50 to 65 starts on PET-MAD, where later ones have 112."], "first_starts_that_became_something_else_on_PET-MAD": {"SiH2* + Br*": 8}, "formation_energy_eV": {"reaction": "SiH4(g) + HBr(g) → SiH2Br* + 1.5 H2(g)", "rev-vdW-DF2": -1.82, "r²SCAN+rVV10": -1.92, "optB88-vdW": -1.63, "RPBE": -1.03, "range": "0.89 eV, 56% of their mean size (0.29 eV without RPBE)", "signs": "agree"}, "in_rev-vdW-DF2": {"bonded": "Si to 2 Si and 2 Ta; H to 1 Ta (×2)", "bonds_to_the_slab_Å": {"Si1–Si(s)": [2.44, 2.51], "Si1–Ta(s)": [2.62, 2.67], "H2–Ta(s)": [1.9], "H3–Ta(s)": [1.86]}, "own_bonds_Å": {"Si1–H2": 1.76, "Si1–H3": 1.76, "Si1–Br4": 2.25}, "bader_charge_e": -0.6, "bader_charges_e": {"Si1": 1.03, "H2": -0.51, "H3": -0.5, "Br4": -0.62}, "work_function_eV": {"clean": 4.94, "with_it": 5.02}, "d_band_centre_of_the_bonded_atoms_when_clean_eV": 0.59, "largest_move_of_a_slab_atom_Å": 0.15, "wavenumbers_cm-1": "44 51 129 238 275 437 549 591 922 1018 1453 1523", "poses_and_their_eV_above_it_on_the_structures_mesh": [["Si to 2 Si and 2 Ta; H to 1 Ta (×2)", 0.0], ["Si to 1 Si and 1 Ta; H to 1 Ta", 0.07], ["Si to 1 Si and 1 Ta; H to 1 Ta", 0.14], ["Si to 2 Si and 2 Ta; H to 1 Ta (×2)", 0.16], ["Si to 1 Si and 2 Ta; H to 1 Ta", 0.18]], "structure_Å": "Si1 0.00 0.00 0.47; H2 0.63 -1.63 0.65; H3 -1.61 -0.70 0.40; Br4 -0.28 0.23 2.69; Ta(s) -1.79 -0.51 -1.45; Ta(s) 1.20 -1.66 -1.16; Si(s) -0.91 2.06 -0.64; Si(s) 2.09 0.92 -0.38"}, "run_times": ["a search for a fragment's poses with the learned potential PET-MAD (91 atoms): 242 s on 16 vCPUs (AMD EPYC).", "relaxations with a learned potential, and not DFT (91 atoms): 9 s on one shared H100.", "rev-vdW-DF2 relaxation of a slab, 6 runs (87 to 91 atoms): 36 to 191 s each on 16 vCPUs (AMD EPYC).", "rev-vdW-DF2 single point on a slab, with a search for lower electronic states, 4 runs (87 to 91 atoms): 24 to 521 s each on 16 vCPUs (AMD EPYC, Intel Xeon).", "r²SCAN+rVV10 single point on a slab, with a search for lower electronic states, 2 runs (87 to 91 atoms): 135 to 308 s each on 16 vCPUs (AMD EPYC).", "optB88-vdW single point on a slab, with a search for lower electronic states, 2 runs (87 to 91 atoms): 43 to 100 s each on 16 vCPUs (AMD EPYC).", "RPBE single point on a slab, with a search for lower electronic states, 2 runs (87 to 91 atoms): 48 to 74 s each on 16 vCPUs (AMD EPYC).", "rev-vdW-DF2 force constants of an adsorbate by finite differences in the DFT code (91 atoms): 574 s on 16 vCPUs (AMD EPYC)."]}